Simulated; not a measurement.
{"formula": "Na2P2S6", "space_group": "P2_1/m", "property": "Seebeck coefficient against doping and temperature", "of": {"carriers": "holes"}, "method": {"name": "Boltzmann equation at a constant relaxation time, on HSE06's bands with spin–orbit coupling, as our own script fitted them to its levels and r²SCAN's", "program": "The DFT code and BoltzTraP2 26.3.1", "known_error": "In our only tests with gaps over 1 eV in r²SCAN, on three oxides and TiCoSb, whose gaps reach 2.2 eV, it fell short of all 14 measured coefficients, typically by a third. Our checks add no k-points between the lines that a note describes, so a value can occasionally be off by several times what they show, above all where many bands cross near an edge, as in a supercell."}, "notes": ["Each mass is that of one parabolic band with as many holes and the same conductivity or Seebeck coefficient.", "The values without an axis are for grains of all orientations side by side. In so low a symmetry the axes are the conductivity's principal ones, which are found anew at each doping and temperature.", "While one sign of carrier conducts, the coefficient depends on how the relaxation time changes with energy, and not on its length. The second set of values has scattering in proportion to the density of states, which in doped crystals missed measurements by more, nearly always falling short, and sometimes had the wrong sign.", "Doping only moves the Fermi level in the static crystal's bands, which is crude at 10²¹ per cm³. Phonon drag and polarons are left out, and whether the crystal can be so doped or so heated isn't calculated.", "The remaining notes are on the crystal's structure and ground state.", "The gap in r²SCAN is typically 20 to 30% too narrow, by our tests."], "caution": "Some of these results are doubtful; see the notes after them.", "structure": {"cell": {"a": 6.742, "b": 7.89, "c": 9.062, "beta": 91.44}, "sites": [["Na", "4f", 0.1949, 0.0155, 0.3011], ["P", "2e", 0.7155, 0.25, 0.3754], ["P", "2e", 0.8344, 0.25, 0.0688], ["S", "2e", 0.1277, 0.25, 0.0571], ["S", "2e", 0.4578, 0.25, 0.4754], ["S", "2e", 0.6695, 0.25, 0.8871], ["S", "2e", 0.9554, 0.25, 0.5095], ["S", "4f", 0.2639, 0.5529, 0.7836]], "relaxed_in": "r²SCAN", "starting_structure": "a calculated one from the Materials Project"}, "values": {"net_doping_per_cm3": [1e+18, 1e+19, 1e+20, 1e+21], "seebeck_coefficient_microvolt_per_K": {"300 K": [693, 494, 299, 118], "600 K": [766, 568, 370, 176], "900 K": [802, 604, 406, 208]}, "seebeck_coefficient_with_scattering_by_density_of_states_microvolt_per_K": {"300 K": [623, 425, 232, 71], "600 K": [727, 529, 332, 150], "900 K": [781, 583, 385, 195]}, "seebeck_coefficient_by_axis_microvolt_per_K": {"best conducting": {"300 K": [687, 488, 292, 105], "600 K": [761, 562, 364, 172], "900 K": [800, 602, 404, 208]}, "second": {"300 K": [666, 468, 274, 151], "600 K": [757, 559, 362, 184], "900 K": [807, 608, 410, 208]}, "third": {"300 K": [750, 551, 352, 104], "600 K": [785, 586, 387, 173], "900 K": [800, 602, 404, 210]}}, "conductivity_over_relaxation_time_1e18_per_ohm_m_s": {"300 K": [0.011, 0.11, 1.1, 8.5], "600 K": [0.0071, 0.071, 0.7, 6.2], "900 K": [0.0054, 0.054, 0.54, 4.9]}, "conductivity_over_relaxation_time_by_axis_1e18_per_ohm_m_s": {"best conducting": {"300 K": [0.015, 0.15, 1.5, 11], "600 K": [0.0093, 0.093, 0.92, 7.9], "900 K": [0.007, 0.07, 0.69, 6.3]}, "second": {"300 K": [0.011, 0.11, 1.0, 7.1], "600 K": [0.0062, 0.061, 0.6, 5.5], "900 K": [0.0047, 0.047, 0.47, 4.4]}, "third": {"300 K": [0.0066, 0.066, 0.68, 7.0], "600 K": [0.0058, 0.058, 0.58, 5.1], "900 K": [0.0046, 0.046, 0.45, 4.1]}}, "fermi_level_below_the_valence_band_top_eV": {"300 K": [-0.14, -0.09, -0.02, 0.05], "600 K": [-0.36, -0.24, -0.12, 0.02], "900 K": [-0.58, -0.4, -0.22, -0.03]}, "conductivity_mass_in_electron_masses": {"300 K": [2.6, 2.6, 2.7, 3.3], "600 K": [4.0, 4.0, 4.0, 4.6], "900 K": [5.2, 5.2, 5.2, 5.7]}, "seebeck_mass_in_electron_masses": {"300 K": [4.7, 4.7, 4.7, 4.4], "600 K": [4.1, 4.1, 4.1, 3.9], "900 K": [3.6, 3.6, 3.6, 3.4]}, "highest_power_factor_over_relaxation_time_1e10_W_per_m_K2_s": {"300 K": 14, "600 K": 19, "900 K": 21}, "doping_at_that_power_factor_per_cm3": {"300 K": 5e+20, "600 K": 9e+20, "900 K": 1e+21}, "seebeck_coefficient_at_that_power_factor_microvolt_per_K": {"300 K": 175, "600 K": 185, "900 K": 208}, "gap_of_these_bands_eV": 3.15}, "ground_state": {"method": "r²SCAN", "program": "dft", "energy_above_hull_meV_per_atom": 0, "magnetic_order": "none"}, "notes_on_the_results": {"notes": ["The bands are r²SCAN's, corrected by a fit to HSE06's own levels at 35 k-points. Near the edges the fit misses a point that is left out of it by about 3 meV, on average.", "The bands have a gap of 3.15 eV, against a gap of 2.38 eV in r²SCAN with spin–orbit coupling.", "Within 0.3 eV of their top, the valence bands have maxima at the zone-boundary point k = (0, 0, 0.5) (one valley), at Γ (one valley, 0.03 eV lower), at the zone-boundary point k = (0, 0.5, 0) (one valley, 0.04 eV lower), at the zone-boundary point k = (0.5, 0, 0) (one valley, 0.04 eV lower) and further off at other points. Here k is in the reciprocal axes of the conventional cell. Valleys with a barrier of under 15 meV between them count as one. Where two bands cross, the interpolation can make the crossing look like a valley.", "The sums count the calculated bands' states within 1.2 eV of the band edges, with BoltzTraP2's limit on the Fermi function's argument (fd._FD_XMAX) set to 60. For the second set, our script finds the mean squared velocity at each energy in bins of 0.005 meV, on up to eight randomly shifted k-meshes.", "BoltzTraP2 interpolated the bands from 698 k-points that symmetry leaves distinct, and misses further points near the edges by about 1 meV. The crystal's lattice planes lie up to 9.1 Å apart, so each k-point near a band edge was put on a line of 16 across the zone, at right angles to those planes. As a check, the sums were repeated with lines of half as many, and with a Fourier series that is smoother from one line to the next, each time with other random shifts. That changes the given tables of Seebeck coefficients and conductivities by 1% or less, with a coefficient's size taken as at least 86 μV/K and at most 500.", "The highest power factor is sought among the dopings of 10¹⁷ to 10²¹ per cm³ that give the coefficient the carriers' own sign, and leave the Fermi level within 0.5 eV of the gap. At 900 K it is still rising at one of those limits."]}, "run_times": {"this_property": ["r²SCAN+SOC single point with band energies, 5 runs (20 atoms, 24 k-points): from 13 s (bands at 5 k-points) to 90 s (bands at 68 k-points) on 16 vCPUs (Intel Xeon), summing to 4.2 min.", "Gaussian-process model of a hybrid's correction to the bands, 3 runs: 1 s each on 4 vCPUs (AMD EPYC), summing to 3 s.", "HSE06+SOC single point with band energies, 2 runs (20 atoms, 8 k-points, light settings): 2.9 min (bands at 12 k-points) and 4.7 min (bands at 18 k-points) on 16 vCPUs (Intel Xeon).", "r²SCAN+SOC single point with band energies, 5 runs (20 atoms, 24 k-points): from 2.1 min to 2.8 min (both of those: bands at 113 k-points) on 16 vCPUs (Intel Xeon), summing to 12 min.", "BoltzTraP2, band interpolation and Boltzmann transport, 3 runs (20 atoms, 16 bands): from 14 s to 24 s (both of those: 698 irreducible k-points) on 4 vCPUs (AMD EPYC), summing to 58 s.", "BoltzTraP2, band interpolation and search for valleys (20 atoms, 16 bands, 140 irreducible k-points): 4 s on 4 vCPUs (AMD EPYC).", "Together these used 6.5 vCPU-hours."]}}